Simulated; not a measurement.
{"formula": "Li2CdNiF6", "space_group": "R3", "property": "orbital make-up of the electronic states", "method": {"name": "r²SCAN+U (U = 2.4 eV on Ni), with Löwdin's projections of the states", "program": "our DFT code", "known_error": "In our tests on eleven compounds of Cr to Ni, VASP's U, which acts on other orbitals than our DFT code's, gave the d states 1 to 9 points more of the valence edge, in one made the lowest empty state another band's, and moved the d states' centre up by up to 0.4 eV and the anion's p down by up to 0.6 in the five where those were compared, while another choice of orbitals often changes a share by 10 to 60% of itself."}, "notes": ["Our DFT code projects the states on free atoms' orbitals, made orthogonal by Löwdin's method, and our own script averages over energy, so counts and shares are approximate.", "A shell's centre is the mean energy of the middle 80% of its filled states, over all its element's atoms, and its marks are the means around their 10% and 90% points. Its count includes its share of the bonds, so a formally empty shell has one too.", "What a shell has below the lowest energy that is counted, as in the 2s bands of N, O and F, is left out, so its count can be short.", "In our tests against measurement (in arXiv:1505.05245 and arXiv:2007.11150), r²SCAN put the d states of Zn and Cd 1.6 to 3.2 eV too high.", "Energies are from the valence-band top, and states are counted down to −12 eV, or −17 for Cd 4d. A shell may have gaps between its marks, so its centre is a mean and needn't be a level. Weight in a distant band can pull a mark far out, and the centre too.", "The U lowers the filled states of the shell that it acts on and raises the empty ones, so these figures depend on its size.", "The shares of the highest filled and the lowest empty state are means over any states that are degenerate with them. Those within 0.3 eV can differ, since a flatter band nearby can outweigh that state.", "The remaining notes are on the crystal's structure and ground state.", "In our tests on five chlorides and bromides, the gap in r²SCAN with a U was up to 1.5 eV too narrow. We have tested no fluoride, whose gap may be several eV too narrow.", "r²SCAN+U can choose the wrong magnetic order, or give one to a crystal that really has none."], "caution": "Some of these results are doubtful; see the notes after them.", "values": {"filled_shells": {"Cd 4d": {"electrons_per_atom": 9.9, "centre_eV": -5.5, "lower_mark_eV": -6.1, "upper_mark_eV": -2.7}, "Ni 3d": {"electrons_per_atom": 8.1, "centre_eV": -1.4, "lower_mark_eV": -4.3, "upper_mark_eV": -0.1}, "F 2p": {"electrons_per_atom": 5.8, "centre_eV": -2.62, "lower_mark_eV": -4.6, "upper_mark_eV": -1.1}}, "shares_within_0.3_eV_of_the_valence_band_top_percent": {"Ni 3d": 68, "F 2p": 30, "Cd 4d": 2, "the rest": 1}, "shares_within_0.3_eV_of_the_conduction_band_bottom_percent": {"F 2p": 6, "the rest": 93}, "shares_of_the_highest_filled_state_percent": {"Ni 3d": 72, "F 2p": 26, "Cd 4d": 2}, "shares_of_the_lowest_empty_state_percent": {"F 2p": 5, "the rest": 95}, "other_spins_edge_below_the_valence_band_top_eV": 0.06, "other_spins_edge_above_the_conduction_band_bottom_eV": 0.07, "top_and_bottom_have_opposite_spins": true}, "structure": {"cell": {"a": 5.194, "c": 14.133}, "sites": [["Li", "3a", 0, 0, 0], ["Li", "3a", 0, 0, 0.4888], ["Cd", "3a", 0, 0, 0.2086], ["Ni", "3a", 0, 0, 0.6974], ["F", "9b", 0.0088, 0.3447, 0.7657], ["F", "9b", 0.0194, 0.6279, 0.2721]], "relaxed_in": "r²SCAN+U (U = 2.4 eV on Ni)", "starting_structure": "a calculated one from the Alexandria database"}, "ground_state": {"method": "r²SCAN+U", "program": "our DFT code", "energy_above_hull_meV_per_atom": 37, "magnetic_order": "ferromagnetic", "kind_of_order_is_decided_in_this_method": false}, "notes_on_the_results": {"notes": ["The rest of the states lies in shells that aren't named, such as most elements' outer s, or in no orbital, as between the atoms. At the conduction-band bottom it is so large that the named shells are a poor description. Most metals' empty p shells aren't projected on, so their neighbours' counts and shares take in part of that weight.", "The remaining notes are on the crystal's structure and ground state.", "The magnetic order is undecided, since the lowest states are too close to rank with confidence.", "The gap depends on the order: in r²SCAN+U and on the same k-points, another state, with opposed spins and no net moment, has a gap that is 0.06 eV wider."]}, "run_times": {"this_property": ["Our DFT code, r²SCAN+U single point with density of states (10 atoms, 6×6×6 k-mesh, 13×13×13 k-mesh for the density of states, spin-polarised): 63 s on 16 vCPUs (Intel Xeon)."]}}